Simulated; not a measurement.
{"formula": "Ca3FeRhO6", "space_group": "R-3c", "property": "magnetic ordering temperature, exchange couplings and magnons", "method": {"name": "r²SCAN+U (U = 2.5 eV on Fe) fit to collinear orders' energies, with a classical Monte Carlo", "program": "The DFT code and UppASD 6.0.2", "known_error": "On oxides and fluorides with a U it was mostly too low, and came within a quarter of the measured ordering temperature for 7 of 9 in our first test but only 1 of 11 in a second, where it gave 0.1 to 2 times the measured one, and it was far too high for a ferromagnetic iodide."}, "notes": ["These values belong to the calculated collinear order, which may well not be the real one, and another order would have others.", "The couplings are from the energies of collinear orders, with the relaxed crystal held. 11 runs were made, in cells of up to 44 atoms. The k-meshes have 18 to 54 points.", "The model leaves out anisotropy, which can hold a collinear order against a small gain.", "The Curie–Weiss temperature is much rougher than an ordering temperature, and can have the wrong sign where couplings compete.", "A coupling's neighbours are the number of such pairs that an atom of its first site has, on average.", "With the same couplings, quantum spins S would have mean-field and Curie–Weiss temperatures (S + 1)/S times as large as these classical ones.", "With a U the couplings and magnons may still be too strong. Classical spins order too low, which can hide that in the temperature.", "The remaining notes are on the crystal's structure and ground state.", "In our tests on oxides, the gap in r²SCAN with a U missed measured ones by 0.5 eV on average, and was about as often too wide as too narrow.", "r²SCAN+U can choose the wrong magnetic order, or give one to a crystal that really has none."], "caution": "Some of these results are doubtful; see the notes after them.", "values": {"neel_temperature_K": null, "mean_field_temperature_K": null, "curie_weiss_temperature_K": -6.7, "model_keeps_the_order": false, "magnon_bandwidth_meV": null, "mean_spins_with_what_they_induce_μB": {"Fe": 5.0}, "chief_couplings": [{"pair": "Fe–Fe", "distance_Å": 5.39, "neighbours": 2, "spins": "opposed", "J_meV": -0.53}, {"pair": "Fe–Fe", "distance_Å": 5.58, "neighbours": 6, "spins": "33% opposed", "J_meV": 0.26}, {"pair": "Fe–Fe", "distance_Å": 6.39, "neighbours": 6, "spins": "67% opposed", "J_meV": -0.29}, {"pair": "Fe–Fe", "distance_Å": 8.92, "neighbours": 6, "spins": "67% opposed", "J_meV": -0.09}]}, "measured": ["The measured magnetic order of its Fe atoms is antiferromagnetic, by magnetic susceptibility, on a polycrystal (Eyert et al., arXiv:cond-mat/0610120, 2006).", "The measured Weiss temperature is −20 K, by magnetic susceptibility, on a polycrystal (Eyert et al., arXiv:cond-mat/0610120, 2006).", "A real order can be non-collinear, or repeat over a longer distance than any of the few arrangements that are calculated.", "A measured Weiss temperature is the intercept of a fit, and depends on the range that is fitted and on the crystal field as well as on the exchange.", "Measured: Curie-Weiss temperature -20 K (for Fe, by magnetic susceptibility, on a polycrystal)."], "structure": {"cell": {"a": 9.145, "c": 10.782}, "sites": [["Ca", "18e", 0.3691, 0, 0.25], ["Fe", "6a", 0, 0, 0.25], ["Rh", "6b", 0, 0, 0], ["O", "36f", 0.0204, 0.1785, 0.3792]], "relaxed_in": "r²SCAN+U (U = 2.5 eV on Fe)", "starting_structure": "a measured one from the Crystallography Open Database"}, "ground_state": {"method": "r²SCAN+U", "program": "dft", "energy_above_hull_meV_per_atom": 10, "magnetic_order": "antiferromagnetic"}, "notes_on_the_results": {"notes": ["They are fitted to E = −Σ J e·e over pairs of unit vectors, so a positive J favours parallel spins. There are 4 couplings, out to 8.9 Å, which take in those of longer bonds. The fit misses the energies by 0.00 meV per spin, where those energies span 2.5 meV per spin.", "All of one atom's couplings add up to: Fe +2.34 meV. In such a sum each counts as positive where it favours this order. In the model, parallel spins lie 2.0 meV per spin above this order, with the structure held.", "Cooled in UppASD, the model ends in a spiral or canted state, 0.32 meV per spin below this order. That gain is 21.4% of the cooled state's energy. In that state the Fe–Fe pairs at 5.58 Å that are opposed in this order have a mean cosine of +0.50, and the Fe–Fe pairs at 6.39 Å that are parallel in this order have a mean cosine of −0.50.", "In a classical Monte Carlo (UppASD) the cooled state orders at 7.5 K, against 12 K in mean field. Since that state isn't the collinear order that was calculated, neither of its temperatures is given as a value."]}, "run_times": {"this_property": ["r²SCAN+U single point, 9 runs (44 atoms, spin-polarised): from 14 s to 73 s (both of those: 18 k-points) on 16 vCPUs, summing to 4.3 min.", "r²SCAN+U single point, 2 runs (22 atoms, 54 k-points, spin-polarised): 29 to 40 s each on 4 vCPUs (AMD EPYC).", "UppASD, classical Heisenberg Monte Carlo temperature scan with the model's ground state (4 spins and 40 couplings per cell, supercells of some thousands of spins): 35 s on 16 vCPUs (AMD EPYC).", "Together these used 82 vCPU-minutes."]}}